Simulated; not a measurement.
{"formula": "SrInAsO", "space_group": "P6_3mc", "property": "electric field gradients and quadrupole couplings", "method": {"name": "r²SCAN", "program": "dft", "known_error": "In our tests on 74 crystals, 83 quadrupole couplings of various elements lay typically 10% from the measured ones, and within 25% four times in five, though small ones can be far off."}, "notes": ["The gradients are for atoms at rest. Vzz is the tensor's principal value of largest size. A coupling is the size of eQVzz/h, for the isotope's tabulated quadrupole moment Q (Stone, IAEA, INDC(NDS)-0833, 2021).", "Spin–orbit coupling is left out, which can move the gradients at and beside In. In our tests it moved some heavy elements' by next to nothing, and Bi's in Bi₂Se₃ by over half.", "The remaining notes are on the crystal's structure and ground state.", "The gap of an oxide of Zn, Cd, In or tetravalent Sn in r²SCAN is often half the real one."], "structure": {"cell": {"a": 4.184, "c": 12.24}, "sites": [["Sr", "2b", "1/3", "2/3", 0], ["In", "2a", 0, 0, 0.224], ["As", "2b", "1/3", "2/3", 0.3059], ["O", "2a", 0, 0, 0.0539]], "relaxed_in": "r²SCAN", "starting_structure": "a guess, made by putting other elements into another crystal's structure, and relaxing or resizing it with learned potentials"}, "values": {"sites": {"Sr": {"Vzz_1e21_V_per_m2": 9.24, "asymmetry": 0.0, "isotope": "87Sr", "quadrupole_coupling_size_MHz": 68.1, "highest_NQR_line_MHz": 11.4}, "In": {"Vzz_1e21_V_per_m2": -2.63, "asymmetry": 0.0, "isotope": "115In", "quadrupole_coupling_size_MHz": 49.1, "highest_NQR_line_MHz": 8.18}, "As": {"Vzz_1e21_V_per_m2": -6.68, "asymmetry": 0.0, "Vzz_axis": "along c", "isotope": "75As", "quadrupole_coupling_size_MHz": 50.2, "highest_NQR_line_MHz": 25.1}, "O": {"Vzz_1e21_V_per_m2": 6.23, "asymmetry": 0.0, "isotope": "17O", "quadrupole_coupling_size_MHz": 3.86, "highest_NQR_line_MHz": 1.16}}}, "ground_state": {"method": "r²SCAN", "program": "dft", "energy_above_hull_meV_per_atom": 1, "magnetic_order": "none"}, "notes_on_the_results": {"notes": ["By Löwdin's projections, As's p orbital along the axis of Vzz holds 1.41 electrons, and the two across it 1.25 each on average. These counts move charge from anions to cations, so they compare only between sites with like neighbours, and to about 0.03 electron. In our tests an imbalance of under 0.2 electron followed the gradient poorly."]}, "run_times": {"this_property": ["r²SCAN single point with electric field gradients (8 atoms, 243 k-points): 10 s on 4 vCPUs (AMD EPYC).", "r²SCAN single point (8 atoms, 243 k-points): 11 s on 4 vCPUs (AMD EPYC).", "Together these used 84 vCPU-seconds."]}}